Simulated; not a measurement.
{"material": "amorphous C₉₀Si₁₀ at 3.235 g/cm³", "family": "covalent amorphous films", "design": {"base": "C", "second": "Si", "second_percent": 10, "third": null, "third_percent": 0, "fourth": null, "fourth_percent": 0, "packing": 102}, "nominal_atomic_percent": {"C": 90.0, "Si": 10.0}, "method": "One cell of this glass, which learned potentials quenched from the melt and DFT then relaxed. One cell's values scatter about the glass's. Springs hindered gas molecules from forming while it was hot, and where there is Si they also hinder any O from bonding to C or H. The density is an input. So fast a quench leaves far more dangling bonds than a real film has, and the composition may really crystallise or unmix. VASP then calculated the cells in r²SCAN+rVV10 at one k-point, without spin. A learned potential proposes how the ions follow a strain or a field, and directions in which it slides are pinned. That can leave one cell's modulus a fifth too high. The moduli are Voigt's averages, an upper bound. Neighbours are counted within 0.4 Å of the sum of their covalent radii but not across four-membered rings, and their means are over the atoms other than hydrogen. The mean bond length averages each kind of bond's median, and leaves out bonds to hydrogen. The formation energy is from the elements' crystals and molecules, with no correction. The electrons' responses are plain r²SCAN's. The spectrum is of independent electrons on a finer mesh, with the empty bands raised by HSE06's shift. The index is at 633 nm, from ε∞ in a finite field, with that spectrum's dispersion.", "check_against_measurements": {"summary": "Against measurements on deposited films, at their measured densities, this method's mean error, and its root-mean-square error in a change, were: Young's modulus 15% high and 31% (9 cases, and 4 with no value); index 31% high and 76% (10 cases, and 7 with no value); dielectric constant κ 4% low and 23% (13 cases, and 1 with no value). Over amorphous materials of all sorts, they were 1% high and 2% for 50 bond lengths, and 1% high and 13% for 53 coordination numbers. The index did no better than predicting no change. No formation energy or thermal conductivity was compared.", "properties": {"Young's modulus": {"bar": "missed, with an error in a change of 31%, against a bar of 22% and 143% for predicting no change", "least_change_taken_as_resolved": "37%"}, "dielectric constant κ": {"bar": "missed, with an error in a change of 23%, against a bar of 15% and 40% for predicting no change", "least_change_taken_as_resolved": "27%"}, "mean bond length": {"bar": "missed, with an error in a change of 2.7% among films, against a bar of 2% and 22% for predicting no change", "least_change_taken_as_resolved": "4%"}, "mean coordination number": {"bar": "missed, with an error in a change of 13% (15% among films), against a bar of 10% and 69% for predicting no change", "least_change_taken_as_resolved": "17%"}}, "failed": {"refractive index": "an error in a change of 76%, against a bar of 3.5% and 18% for predicting no change"}}, "atoms_in_the_cell": {"C": 90, "Si": 10}, "density_g_per_cm3": 3.235, "youngs_modulus_gpa": 638.3, "mean_coordination": 3.86, "mean_bond_length_angstrom": 1.609, "formation_energy_ev_per_atom": 0.592, "pressure_gpa": 9.207, "bulk_modulus_gpa": 328.328, "shear_modulus_gpa": 271.39, "failures": [], "structure_from_the_learned_potential": {"cubic_cell_side_angstrom": 8.875, "positions_angstrom": {"C": [[2.902, 5.296, 5.172], [1.066, 1.069, 5.606], [6.508, 8.583, 5.732], [2.358, 1.122, 7.759], [4.862, 7.333, 7.722], [2.412, 1.12, 6.269], [1.415, 3.866, 6.733], [6.091, 0.321, 7.01], [6.675, 1.667, 7.414], [1.627, 4.86, 5.831], [4.532, 8.786, 7.235], [6.82, 5.046, 4.646], [3.977, 3.328, 3.758], [6.71, 4.471, 3.338], [7.711, 3.773, 6.544], [2.273, 6.908, 7.485], [2.649, 7.489, 6.156], [7.449, 3.823, 1.135], [0.188, 6.92, 6.406], [5.31, 2.565, 4.067], [6.006, 2.369, 8.611], [8.049, 0.147, 8.592], [0.97, 6.571, 7.591], [4.54, 4.785, 7.897], [4.976, 4.908, 1.518], [0.387, 5.558, 5.483], [0.872, 8.855, 4.706], [0.84, 4.756, 0.51], [7.817, 7.212, 1.291], [7.763, 2.414, 3.904], [5.961, 5.371, 2.46], [8.864, 3.422, 0.75], [0.158, 2.159, 5.668], [3.755, 3.607, 7.392], [8.428, 6.229, 2.259], [5.37, 0.632, 1.884], [6.543, 3.03, 3.295], [2.233, 5.975, 3.863], [5.187, 6.556, 6.454], [8.007, 1.379, 8.09], [5.52, 4.513, 5.431], [3.822, 8.789, 4.407], [0.152, 2.43, 8.277], [7.287, 0.342, 4.816], [6.068, 1.79, 1.161], [8.638, 8.502, 0.993], [7.44, 5.02, 2.166], [1.817, 1.92, 1.113], [1.805, 7.08, 1.462], [3.284, 7.069, 1.395], [6.867, 6.534, 4.388], [2.388, 3.832, 7.721], [7.62, 1.734, 5.192], [1.442, 1.708, 8.56], [7.021, 8.229, 7.864], [8.401, 6.983, 3.695], [1.934, 5.031, 2.768], [6.673, 2.752, 1.876], [3.752, 6.522, 5.599], [2.187, 4.174, 0.155], [0.274, 5.619, 8.296], [6.787, 2.54, 6.19], [6.549, 3.88, 8.772], [8.417, 8.61, 3.912], [7.054, 6.518, 0.196], [6.955, 4.633, 7.495], [8.783, 3.343, 4.496], [2.699, 2.484, 4.137], [2.925, 2.326, 5.572], [2.147, 0.586, 1.764], [8.125, 4.512, 5.282], [6.008, 7.461, 8.701], [3.699, 0.66, 8.283], [6.473, 7.139, 5.744], [5.521, 3.009, 5.529], [7.615, 7.053, 6.885], [0.642, 2.514, 1.819], [4.008, 4.286, 4.96], [1.203, 8.32, 1.356], [0.156, 3.109, 6.919], [3.422, 8.803, 5.978], [1.204, 7.573, 5.404], [2.912, 3.033, 0.987], [5.567, 5.123, 6.818], [1.02, 5.77, 1.757], [7.717, 5.829, 7.962], [5.726, 6.691, 3.205], [0.866, 6.508, 4.416], [3.997, 3.165, 6.021], [5.329, 4.591, 0.244]], "Si": [[8.394, 1.127, 2.524], [3.726, 8.821, 1.109], [2.369, 0.708, 3.6], [1.243, 3.437, 3.345], [3.883, 7.012, 3.762], [5.31, 0.768, 3.777], [3.5, 4.191, 2.207], [4.176, 2.383, 8.647], [6.112, 7.814, 1.706], [3.561, 6.299, 8.558]]}}, "structure_relaxed_by_dft": {"cubic_cell_side_angstrom": 8.875, "positions_angstrom": {"C": [[2.929, 5.277, 5.162], [1.019, 0.887, 5.697], [6.509, 8.598, 5.752], [2.344, 1.074, 7.773], [4.856, 7.309, 7.745], [2.395, 1.061, 6.287], [1.588, 3.374, 6.413], [6.092, 0.312, 7.031], [6.647, 1.682, 7.439], [1.768, 4.808, 6.084], [4.534, 8.766, 7.251], [6.811, 5.049, 4.666], [3.955, 3.289, 3.728], [6.689, 4.471, 3.344], [7.762, 3.706, 6.509], [2.295, 6.973, 7.521], [2.662, 7.487, 6.166], [7.482, 3.827, 1.126], [0.192, 6.943, 6.435], [5.296, 2.552, 4.038], [5.96, 2.399, 8.622], [8.041, 0.156, 8.626], [0.955, 6.712, 7.662], [4.575, 4.776, 7.869], [4.984, 4.899, 1.512], [0.438, 5.533, 5.651], [0.923, 8.79, 4.647], [0.839, 4.826, 0.487], [7.827, 7.245, 1.344], [7.822, 2.456, 3.923], [5.96, 5.365, 2.472], [0.02, 3.468, 0.714], [0.024, 1.711, 5.948], [3.724, 3.704, 7.309], [8.441, 6.237, 2.292], [5.361, 0.657, 1.869], [6.528, 3.023, 3.299], [2.227, 5.915, 3.906], [5.19, 6.541, 6.473], [7.97, 1.4, 8.157], [5.528, 4.493, 5.421], [3.874, 8.795, 4.431], [0.167, 2.44, 8.293], [7.169, 0.364, 4.694], [6.07, 1.796, 1.148], [8.63, 8.555, 1.049], [7.457, 5.023, 2.16], [1.831, 1.969, 1.091], [1.803, 7.122, 1.503], [3.316, 7.097, 1.467], [6.876, 6.535, 4.403], [2.313, 4.131, 7.424], [7.616, 1.71, 5.186], [1.439, 1.686, 8.563], [7.033, 8.225, 7.888], [8.41, 6.935, 3.737], [1.944, 5.041, 2.74], [6.73, 2.72, 1.881], [3.747, 6.502, 5.632], [2.218, 4.418, 0.022], [0.267, 5.75, 8.361], [6.772, 2.513, 6.174], [6.575, 3.898, 8.779], [8.453, 8.579, 3.893], [7.077, 6.518, 0.233], [7.007, 4.609, 7.486], [8.681, 3.589, 4.272], [2.631, 2.486, 4.124], [2.655, 2.458, 5.676], [2.165, 0.64, 1.768], [8.163, 4.518, 5.287], [5.992, 7.426, 8.727], [3.717, 0.673, 8.281], [6.483, 7.151, 5.768], [5.488, 2.974, 5.513], [7.609, 7.079, 6.902], [0.648, 2.544, 1.78], [4.019, 4.281, 4.914], [1.219, 8.357, 1.364], [0.194, 2.908, 6.838], [3.447, 8.818, 5.974], [1.231, 7.536, 5.405], [2.855, 3.116, 0.851], [5.596, 5.101, 6.809], [1.027, 5.816, 1.772], [7.717, 5.847, 7.959], [5.738, 6.689, 3.22], [0.89, 6.42, 4.49], [3.979, 3.189, 5.978], [5.336, 4.581, 0.243]], "Si": [[8.408, 1.145, 2.497], [3.742, 8.855, 1.108], [2.402, 0.705, 3.612], [1.241, 3.447, 3.294], [3.865, 7.018, 3.734], [5.362, 0.758, 3.762], [3.477, 4.179, 2.155], [4.096, 2.446, 8.541], [6.095, 7.822, 1.724], [3.51, 6.193, 8.646]]}}, "run_times": ["melt and quenches on learned NEPs in LAMMPS, and an anneal on PET-MAD-S 1.6, 6 runs (100 atoms): 3,224 to 4,049 s each on 4 vCPUs (AMD EPYC, Intel Xeon).", "r²SCAN+rVV10 relaxation in VASP, 5 runs (100 atoms): 228 to 372 s each on 16 vCPUs (AMD EPYC, Intel Xeon).", "r²SCAN response to a field in VASP, with no result: 31 s on 16 vCPUs (AMD EPYC).", "r²SCAN+rVV10 elastic constants in VASP, 5 runs (100 atoms): 428 to 635 s each on 16 vCPUs (AMD EPYC, Intel Xeon).", "HSE06 levels in VASP, 3 runs (100 atoms): 41 to 75 s each on 16 vCPUs (AMD EPYC, Intel Xeon).", "r²SCAN optical spectrum in VASP, 3 runs (100 atoms): 225 to 253 s each on 16 vCPUs (AMD EPYC).", "r²SCAN response to a field in VASP, 2 runs (100 atoms): 766 to 871 s each on 16 vCPUs (AMD EPYC, Intel Xeon).", "r²SCAN+rVV10 force constants in VASP, with no result: 447 s on 16 vCPUs (AMD EPYC).", "r²SCAN+rVV10 force constants in VASP (100 atoms): 475 s on 16 vCPUs (AMD EPYC)."]}